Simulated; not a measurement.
{"property": "how strain changes a hop's barrier", "host": "zinc-blende BAs", "formula": "BAs", "defect": "an interstitial Mn", "symbol": "Mn_i", "method": "Plane-wave PAW DFT, in a supercell of 256 sites with one k-point away from Γ, Gaussian smearing of 0.01 eV and no symmetry, at 0 K and without vibrations, dispersion or spin–orbit coupling. The starts are the lowest form and the highest saddle of the lowest path for long-range travel that a search with elastic bands had found in r²SCAN, without strain and with an older build. r²SCAN relaxed the atoms to 0.005 eV/Å without strain, and to 0.01 at each strain of the series. The saddle, to twice those forces, came from a minimum-mode search that tested its curvature and order once but not its ends, and was mostly followed by relaxations across that mode and our own Newton steps along it. HSE06 and PBEsol each moved the atoms again, without strain. Each method has its own lattice and elastic constants, and its cutoff's middle is 570 eV in r²SCAN, 390 eV in HSE06 and 390 eV in PBEsol. Each relaxed cell was searched for lower electronic states, with an open shell's net spin held. A strained one starts from the unstrained structure and magnetic order, so another form may come lower under strain. Dipoles come from the stress less the perfect supercell's, averaged over the defect's own symmetry.", "known_error": "This kind missed its check against measurements. The main methods missed five measured migration volumes, all small, by 93% of their mean size on average. Only one was in a host with a gap, germanium, where r²SCAN has the right sign but over twice the size. No saddle's anisotropy was checked. A migration volume can depend on the supercell's size, mostly in oxides and Ge. In r²SCAN a larger supercell changed 13 of 77 migration volumes by over 10% and 0.5 Å³, with a median of 19% among those. Ten of them were among the 32 in oxides, and two among the five in Ge.", "definitions": "Strain and stress are positive in tension. The conventional cell's a lies along x and its b in the plane of x and y, and tensors are listed as xx, yy, zz, yz, xz and xy. The elastic dipole is minus the formation energy's slope in the strain, with the atoms' chemical potentials fixed. The relaxation volume is that energy's slope in the pressure, where 1 Å³ is 6.24 meV/GPa. It's the crystal's change of volume at a fixed number of sites. An atom's listed neighbours are only its nearest, and may leave out bonds that are over about a tenth longer. The barrier is the saddle's energy over the lowest form's, which needn't lie beside it, and leaves out the defect's formation. The migration dipole is the saddle's less the mean over the lowest form's orientations, and a positive migration volume means that pressure raises the barrier. Under biaxial strain the crystal is a film on the named plane with a free face, and under uniaxial stress a bar along the named direction with free sides, both by linear elasticity. Slopes are for the printed orientation under each equivalent plane or direction. The series takes at each sign the one that lowers the energy most, as if the defect could turn, and does so for the form and the saddle separately, so it gives the easiest copy of this hop, which needn't be enough for long-range travel. The barrier's slopes hold only while a strain splits the lowest form's orientations by less than kT.", "notes": ["This charge needn't be the stable one at a given Fermi level."], "host_crystal": {"space_group": "F-43m", "a_b_c_Å": {"r²SCAN": [4.784, 4.784, 4.784], "HSE06": [4.771, 4.771, 4.771], "PBEsol": [4.768, 4.768, 4.768]}, "volume_per_atom_Å3": {"r²SCAN": 13.69, "HSE06": 13.58, "PBEsol": 13.55}, "bulk_modulus_GPa": {"r²SCAN": 141, "HSE06": 146, "PBEsol": 140}, "elastic_constants_in_r²SCAN_GPa": {"C11": 289, "C12": 66, "C44": 157}, "band_gap_eV": {"r²SCAN": 1.38, "HSE06": 1.82, "PBEsol": 1.08}, "gap_under_pressure_meV_per_GPa": {"r²SCAN": -7.1, "HSE06": -6.7, "PBEsol": -7.1}}, "lowest_form": {"charge": 0, "net_spin_μB": 3, "structure_in_r²SCAN": {"point_group_within_0.04_Å": "3m", "in_words": "One Mn lies between the sites, with 4 B at 2.10 to 2.18 Å and 6 As at 2.46 to 2.52 Å. The largest moments, in μB, are 2.45 on Mn.", "nearest_atoms_Å": ["Mn 0.00 0.00 0.00", "B 1.17 1.24 1.24", "B -1.24 1.24 -1.17", "B -1.24 -1.17 1.24", "B 1.26 -1.26 -1.26", "As 0.02 -0.02 -2.46", "As 0.02 -2.46 -0.02", "As 2.46 -0.02 -0.02", "As -0.01 0.01 2.52", "As -2.52 0.01 0.01", "As -0.01 2.52 0.01"]}, "Bader_charges_and_volumes_in_r²SCAN": "Mn +0.58 e and 9.6 Å³; the perfect host's As -0.22 e and 18.7 Å³; the perfect host's B +0.22 e and 8.7 Å³", "elastic_dipole_eV": {"r²SCAN": [9.4, 9.4, 9.4, 1.5, -1.5, -1.5], "HSE06": [9.9, 9.9, 9.9, 1.4, -1.4, -1.4], "PBEsol": [8.1, 8.1, 8.1, 1.0, -1.0, -1.0]}, "relaxation_volume_Å3": {"r²SCAN": 10.7, "HSE06": 10.9, "PBEsol": 9.3}}, "saddle": {"charge": 0, "net_spin_μB": 3, "structure_in_r²SCAN": {"point_group_within_0.04_Å": "1", "in_words": "One Mn lies between the sites, with 2 B at 2.08 to 2.13 Å, 3 As at 2.18 to 2.31 Å, 1 B at 2.36 Å and 1 As at 2.61 Å. The host's other largest moves are As by 0.39 Å and As by 0.30 Å. The largest moments, in μB, are 2.67 on Mn.", "nearest_atoms_Å": ["Mn 0.00 0.00 0.00", "B -0.35 -0.22 2.04", "B -0.13 2.08 -0.46", "As -1.73 0.95 0.93", "As 1.20 -1.75 0.70", "As 1.11 0.91 -1.81", "B 2.27 -0.38 -0.49", "As -1.37 -1.52 -1.61"]}, "Bader_charges_and_volumes_in_r²SCAN": "Mn +0.62 e and 10.1 Å³", "elastic_dipole_eV": {"r²SCAN": [16.3, 13.9, 12.7, 1.2, -6.8, -4.1], "HSE06": [16.9, 13.5, 12.8, 0.7, -7.7, -3.8], "PBEsol": [13.8, 13.0, 12.0, -0.6, -5.1, -3.3]}, "relaxation_volume_Å3": {"r²SCAN": 16.3, "HSE06": 15.8, "PBEsol": 14.8}}, "hop": {"largest_moves_between_its_ends": "Mn by (-1.2, -1.0, -1.2) Å", "barrier_eV": {"r²SCAN": 1.83, "HSE06": 1.82, "PBEsol": 1.92}, "migration_dipole_eV": {"r²SCAN": [6.9, 4.5, 3.3, 1.2, -6.8, -4.1], "HSE06": [6.9, 3.6, 2.9, 0.7, -7.7, -3.8], "PBEsol": [5.7, 4.9, 3.9, -0.6, -5.1, -3.3]}, "migration_volume_Å3": {"r²SCAN": 5.6, "HSE06": 4.9, "PBEsol": 5.5}, "slopes_of_the_barrier": {"meV_per_%_of_biaxial_strain": {"(0 0 1)": {"r²SCAN": -99, "HSE06": -92, "PBEsol": -85}, "(0 1 0)": {"r²SCAN": -81, "HSE06": -81, "PBEsol": -70}, "(1 0 0)": {"r²SCAN": -46, "HSE06": -31, "PBEsol": -58}}, "meV_per_%_of_strain_under_uniaxial_stress": {"[1 1 0]": {"r²SCAN": -7, "HSE06": -6, "PBEsol": -8}, "[1 -1 0]": {"r²SCAN": -90, "HSE06": -84, "PBEsol": -76}, "[1 0 -1]": {"r²SCAN": -109, "HSE06": -118, "PBEsol": -87}, "[0 1 1]": {"r²SCAN": -35, "HSE06": -22, "PBEsol": -22}, "[0 1 -1]": {"r²SCAN": -10, "HSE06": -8, "PBEsol": -35}, "[1 0 1]": {"r²SCAN": 30, "HSE06": 38, "PBEsol": 18}}}, "classical_rates_with_an_assumed_prefactor_of_1e13_per_s": {"at_400_°C": {"log10_of_hops_per_s": {"r²SCAN": -0.7, "HSE06": -0.6, "PBEsol": -1.4}, "factor_at_1_GPa_of_pressure": {"r²SCAN": 0.55, "HSE06": 0.59, "PBEsol": 0.56}, "range_of_the_methods_in_decades": 0.8}}}, "agreement_of_the_methods": "Each of the defect's volumes and slopes has 3 methods. Of the 11 that aren't close to zero, they agree on every sign, and their range is a median 16% of the largest size.", "series_in_r²SCAN": {"hydrostatic_pressure": {"volume_change_%": [-1.5, 0.0, 1.5], "pressure_GPa": [2.18, 0.0, -2.04], "lowest_form": {"change_in_formation_energy_meV": [144, 0, -138], "mean_distance_from_Mn_to_its_4_nearest_B_Å": [2.115, 2.124, 2.133]}, "saddle": {"change_in_formation_energy_meV": [218, 0, -211], "mean_distance_from_Mn_to_its_2_nearest_B_Å": [2.097, 2.108, 2.119]}, "barrier_eV": [1.899, 1.825, 1.753]}, "biaxial_strain_on_(0 0 1)_unless_another_is_named": {"strain_%": [-2.0, -1.0, 0.0, 1.0, 2.0], "stress_GPa": [-7.02, -3.38, 0.0, 3.12, 6.01], "volume_change_per_unit_strain": 1.54, "lowest_form": {"change_in_formation_energy_meV": [287, 144, 0, -146, -296], "mean_distance_from_Mn_to_its_4_nearest_B_Å": [2.106, 2.115, 2.124, 2.133, 2.142]}, "saddle": {"plane": ["(1 0 0)", "(1 0 0)", null, "(0 0 1)", "(0 0 1)"], "change_in_formation_energy_meV": [381, 190, 0, -246, -495], "mean_distance_from_Mn_to_its_2_nearest_B_Å": [2.062, 2.086, 2.108, 2.115, 2.125]}, "barrier_eV": [1.919, 1.872, 1.825, 1.726, 1.626]}, "uniaxial_stress_along_[1 1 0]_unless_another_is_named": {"strain_%": [-1.0, 0.0, 1.0], "stress_GPa": [-3.29, 0.0, 3.1], "volume_change_per_unit_strain": 0.76, "lowest_form": {"direction": ["[1 1 0]", null, "[1 -1 0]"], "change_in_formation_energy_meV": [54, 0, -92], "mean_distance_from_Mn_to_its_4_nearest_B_Å": [2.121, 2.124, 2.13]}, "saddle": {"direction": ["[1 0 1]", null, "[1 0 -1]"], "change_in_formation_energy_meV": [37, 0, -189], "mean_distance_from_Mn_to_its_2_nearest_B_Å": [2.108, 2.108, 2.12]}, "barrier_eV": [1.808, 1.825, 1.728]}}, "run_times": ["r²SCAN relaxation and search for lower states of the perfect supercell, in the DFT code (256 atoms): 246 s on 32 vCPUs (AMD EPYC).", "r²SCAN relaxation and search for lower states, in the DFT code (257 atoms): 635 s on 32 vCPUs (AMD EPYC 9755).", "r²SCAN relaxations and searches for lower states under strain of the perfect supercell, in the DFT code, 7 runs (256 atoms): 313 to 850 s each on 32 vCPUs (AMD EPYC, Intel Xeon).", "r²SCAN relaxations and searches for lower states under strain, in the DFT code (257 atoms): 3,753 s on 32 vCPUs (Intel Xeon).", "r²SCAN saddle search and search for lower states, in the DFT code (257 atoms): 4,998 s on 32 vCPUs (Intel Xeon).", "r²SCAN saddle searches and searches for lower states under strain, in the DFT code (257 atoms): 6,739 s on 32 vCPUs (AMD EPYC 9755).", "HSE06 relaxation and search for lower states of the perfect supercell, in the DFT code (256 atoms): 41 s on one H200.", "HSE06 relaxation and search for lower states, in the DFT code (257 atoms): 105 s on one H100.", "HSE06 saddle search and search for lower states, in the DFT code (257 atoms): 136 s on one H100.", "PBEsol relaxation and search for lower states of the perfect supercell, in the DFT code (256 atoms): 328 s on 16 vCPUs (AMD EPYC 9755).", "PBEsol relaxation and search for lower states, in the DFT code (257 atoms): 500 s on 16 vCPUs (AMD EPYC 9755).", "PBEsol saddle search and search for lower states, in the DFT code (257 atoms): 3,345 s on 16 vCPUs (Intel Xeon 6975P-C)."]}